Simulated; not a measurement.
{"formula": "BaSrPd", "space_group": "P3m1", "property": "plasma frequency and Fermi velocity", "method": {"name": "r²SCAN+rVV10", "program": "The DFT code and BoltzTraP2 26.3.1", "known_error": "In our tests on 28 metals, its plasma frequencies missed the measured ones by 13% in the median and were mostly too high, most of all in the magnets Fe and FeSn, at 1.7 and 2.6 times the measured."}, "notes": ["BoltzTraP2 interpolated the bands from 523 irreducible k-points. The sums over the Fermi surface are at 300 K, without spin–orbit coupling. The plasma frequency is Drude's, unscreened. All electrons are taken to have one mean free path λ, which isn't calculated. Correlations that make electrons heavier are left out."], "structure": {"cell": {"a": 4.452, "c": 7.33}, "sites": [["Ba", "1a", 0, 0, 0], ["Sr", "1b", "1/3", "2/3", 0.463], ["Pd", "1c", "2/3", "1/3", 0.2378]], "relaxed_in": "r²SCAN+rVV10", "starting_structure": "a calculated one from the Alexandria database"}, "values": {"plasma_frequency_eV": 2.04, "rms_fermi_velocity_1e5_m_per_s": 4.08, "resistivity_times_mean_free_path_1e-16_ohm_m2": 51.4, "lowest_plasma_frequency_eV": 1.98, "highest_plasma_frequency_eV": 2.16, "resistivity_times_mean_free_path_along_best_axis_1e-16_ohm_m2": 44.3, "resistivity_times_mean_free_path_along_worst_axis_1e-16_ohm_m2": 55.8}, "ground_state": {"method": "r²SCAN+rVV10", "program": "dft", "energy_above_hull_meV_per_atom": 39, "magnetic_order": "none"}, "notes_on_the_results": {"notes": ["The plasma frequency is 1.98 eV in the ab plane and 2.16 along c, with a root mean square of 2.04. On their own k-mesh, these sums have 0.40 states per eV and atom at the Fermi level.", "The resistivity times λ is 55.8 × 10⁻¹⁶ Ω m² in the ab plane and 44.3 along c, with a harmonic mean of 51.4."]}, "run_times": {"this_property": ["r²SCAN+rVV10 single point with band energies, 4 runs (3 atoms, 450 k-points): from 14 s (bands at 82 k-points) to 35 s (bands at 320 k-points) on 4 vCPUs (AMD EPYC), summing to 1.8 min.", "r²SCAN+rVV10 single point with band energies (3 atoms, 450 k-points, bands at 523 k-points): 12 s on 16 vCPUs (AMD EPYC).", "BoltzTraP2, band interpolation and Boltzmann transport, 3 runs (3 atoms, 2 bands): from 3 s (82 irreducible k-points) to 4 s (523 irreducible k-points) on 4 vCPUs (AMD EPYC), summing to 10 s.", "Together these used 11 vCPU-minutes."]}}